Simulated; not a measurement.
{"formula": "Co3F8·2H2O", "space_group": "P-1", "property": "effective masses", "method": {"name": "r²SCAN+U without spin–orbit coupling or phonons, as the bare bands' conductivity masses, averaged over each edge's carriers at 300 K", "program": "The DFT code and BoltzTraP2 26.3.1"}, "notes": ["A carrier's mass is the harmonic mean over directions.", "The distance to the next band is the least at one k-point, among the states within 0.1 eV of the edge.", "A density-of-states mass is that of one band with both spins which would hold as many carriers.", "The moments are held in their order, which a real crystal may have lost at 300 K. Another order, even of nearly the same energy, can halve or double a heavy mass.", "Values are capped at 50 mₑ. A heavier mass is only rough, and the interpolation's noise can make it far too light.", "These masses can depend strongly on the U, and with the same U two codes differed by a quarter in one of our tests. Real carriers in such a crystal may hop as small polarons, which are left out.", "Coordinates of k are in the reciprocal axes of the conventional cell.", "The remaining notes are on the crystal's structure and ground state.", "In our tests on five chlorides and bromides, the gap in r²SCAN with a U was up to 1.5 eV too narrow. We have tested no fluoride, whose gap may be several eV too narrow.", "r²SCAN+U can choose the wrong magnetic order, or give one to a crystal that really has none.", "With a U, an order of the d orbitals can distort a crystal far more than it really does."], "caution": "Some of these results are doubtful; see the notes after them.", "values": {"electron_mass_mₑ": 23, "electron_masses_by_direction_mₑ": {"at 8° from a": 11, "at 21° from [11−1]": 35, "at 14° from [011]": "over 50"}, "electron_density_of_states_mass_mₑ": 15, "effective_density_of_conduction_states_at_300_K_per_cm3": 1.4e+21, "conduction_bottom_at": "zone-boundary point k = (0, 0.5, 0)", "distance_to_the_next_conduction_band_of_its_spin_eV": 0.06, "distance_to_the_conduction_bottom_of_the_other_spin_eV": 0.03, "hole_mass_mₑ": 27, "hole_masses_by_direction_mₑ": {"at 5° from a": 15, "at 20° from [011]": 37, "at 17° from [01−1]": "over 50"}, "hole_density_of_states_mass_mₑ": 14, "effective_density_of_valence_states_at_300_K_per_cm3": 1.3e+21, "valence_top_at": "Γ", "distance_to_the_next_valence_band_of_its_spin_eV": 0.0, "distance_to_the_valence_top_of_the_other_spin_eV": 0.42}, "structure": {"cell": {"a": 5.195, "b": 5.307, "c": 7.228, "alpha": 70.51, "beta": 71, "gamma": 89.66}, "sites": [["Co", "1a", 0, 0, 0], ["Co", "1e", 0.5, 0.5, 0], ["Co", "1f", 0.5, 0, 0.5], ["O", "2i", 0.2583, 0.7563, 0.4453], ["H", "2i", 0.108, 0.8194, 0.3948], ["H", "2i", 0.3275, 0.6168, 0.3896], ["F", "2i", 0.1533, 0.0775, 0.701], ["F", "2i", 0.1699, 0.674, 0.0558], ["F", "2i", 0.3054, 0.1955, 0.9912], ["F", "2i", 0.4212, 0.3394, 0.2862]], "relaxed_in": "r²SCAN+U (U = 2.3 eV on Co)", "starting_structure": "a calculated one from the Open Quantum Materials Database"}, "ground_state": {"method": "r²SCAN+U", "program": "dft", "energy_above_hull_meV_per_atom": 26, "magnetic_order": "ferrimagnetic", "kind_of_order_is_decided_in_this_method": false}, "notes_on_the_results": {"notes": ["Electrons, whose edge lies at the zone-boundary point k = (0, 0.5, 0): 10.6 mₑ at 8° from a, 35.2 at 21° from [11−1] and 97 at 14° from [011], with a harmonic mean of 22.6. Their density-of-states mass, that of one band with both spins which would hold as many carriers as all their valleys do, is 14.6 mₑ. At the edge's own wavevector, the next band of its spin lies 0.22 eV higher. Among the states within 0.1 eV of the edge, that vertical distance falls to about 0.06 eV. The other spin's edge lies about 0.03 eV higher.", "Holes, whose edge lies at Γ: 15.1 mₑ at 5° from a, 36.7 at 20° from [011] and 53 at 17° from [01−1], with a harmonic mean of 26.6. Their density-of-states mass, that of one band with both spins which would hold as many carriers as all their valleys do, is 14.1 mₑ. At the edge's own wavevector, the next band of its spin lies 0.14 eV lower. Among the states within 0.1 eV of the edge, that vertical distance falls to zero. The other spin's edge lies about 0.42 eV lower.", "HSE06 puts the valence top at zone-boundary point k = (0, 0, 0.5), so the holes' masses may differ from these.", "The gap of these bands, 0.94 eV, is well under HSE06's, 1.87, but HSE06 can overstate the gaps of such compounds, so either may be the nearer.", "The remaining notes are on the crystal's structure and ground state.", "The crystal's relaxation began in space group C2/m with 17 atoms in the primitive cell, and didn't keep that symmetry.", "The magnetic order is undecided, since the lowest states are too close to rank with confidence."], "on_the_method": {"known_error": "We have no test on magnets or on bands as narrow as its electrons' and holes', whose masses depend strongly on the functional and the U, and whose real carriers often hop as small polarons."}}, "run_times": {"this_property": ["r²SCAN+U single point with band energies, 4 runs (17 atoms, 245 k-points, spin-polarised): from 30 s (bands at 267 k-points) to 68 s (bands at 320 k-points) on 16 vCPUs (Intel Xeon), summing to 3.0 min.", "BoltzTraP2, band interpolation and Boltzmann transport (17 atoms, 7 bands, 393 irreducible k-points): 7 s on 4 vCPUs (AMD EPYC).", "Together these used 48 vCPU-minutes."]}}